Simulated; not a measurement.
{"formula": "Ba2Ru3B5", "space_group": "C2", "property": "relaxed structure and formation energy", "method": {"name": "r²SCAN", "program": "dft", "known_error": "On alloys and other crystals with few anions or none in our tests, it missed measured formation enthalpies by 0.05 eV per atom and volumes by 1.5% on average. Its competing phases and elements may have used any of our builds. Put on one zero, their energies agreed within 0.13 meV per atom in nine of ten, but about one magnetic run in fifty ended in another state."}, "notes": ["A learned potential took the relaxation's first steps, and DFT finished it. No distortion of lower symmetry was looked for, except any that an order of spins or orbitals brings, so the crystal may be unstable against one.", "The hull is built from a list of measured and predicted phases of these elements, in the same method. Most of those were relaxed by a learned potential and then loosely by DFT, which in a few left the potential's cell as it was.", "In our tests the cohesive energies of 22 transition metals missed by 0.4 eV per atom on average, and a compound carries its elements' errors in proportion.", "The states at the Fermi level are averaged over about 0.1 eV.", "A label such as Ru1 counts that element's sites, in the structure's order.", "The formation energy is relative to bcc Ba, hcp Ru and α-rhombohedral B.", "Our list of phases has no other structure of this formula, so none was compared."], "values": {"formation_energy_eV_per_atom": -0.324, "energy_above_hull_meV_per_atom": 67, "cohesive_energy_eV_per_atom": 5.72, "band_gap_eV": 0.0, "states_at_fermi_level_per_eV_per_atom": 0.32, "unenhanced_sommerfeld_coefficient_mJ_per_K2_per_mol_of_atoms": 0.75, "density_g_per_cm3": 6.91, "volume_Å3_per_atom": 15.18, "magnetic_order": "none", "dimensions_of_bonding": 3, "is_polar": true, "nearest_neighbours_Å": {"B–B": 1.66, "Ru–B": 2.01, "Ba–B": 2.86}, "neighbours": {"Ba": "7 B at 2.86 to 3.36 Å, 7 Ru at 3.28 to 3.56 Å and 2 Ba at 3.49 Å [2 more B at 3.54 to 3.60 Å]", "Ru1": "6 B (2 at 2.21, 2 at 2.24 and 2 at 2.29 Å), 2 Ru at 2.93 Å and 4 Ba (2 at 3.28 and 2 at 3.33 Å)", "Ru2": "5 B at 2.01 to 2.28 Å and 3 Ru (1 at 2.93 and 2 at 2.95 Å)", "B1": "2 Ru at 2.01 Å (179° apart) and 4 Ba (2 at 2.86 and 2 at 2.87 Å)", "B2": "2 B at 1.66 and 1.74 Å (134° apart), 3 Ru (1 at 2.13, 1 at 2.21 and 1 at 2.24 Å) and 2 Ba at 3.02 and 3.07 Å", "B3": "1 B at 1.74 Å, 4 Ru at 2.13 to 2.29 Å and 3 Ba (1 at 3.17, 1 at 3.28 and 1 at 3.36 Å)"}, "lowest_mixture_of_other_formulas": [{"formula": "BaRu2B2", "space_group": "I4/mmm", "share_of_atoms": 0.75, "formation_energy_eV_per_atom": -0.363, "structure_is_from": "Alexandria"}, {"formula": "BaB6", "space_group": "Pm-3m", "share_of_atoms": 0.233, "formation_energy_eV_per_atom": -0.503, "structure_is_from": "the Materials Project"}, {"formula": "Ba", "share_of_atoms": 0.017}], "energy_above_that_mixture_meV_per_atom": 67}, "structure": {"cell": {"a": 11.209, "b": 4.121, "c": 7.905, "beta": 123.74}, "sites": [["Ba", "4c", 0.1712, 0, 0.7858], ["Ru", "2a", 0, 0.2331, 0], ["Ru", "4c", 0.1364, 0.4962, 0.4112], ["B", "2b", 0, 0.4988, 0.5], ["B", "4c", 0.0399, 0.7371, 0.1256], ["B", "4c", 0.1456, 0.0153, 0.3191]], "relaxed_in": "r²SCAN", "before_relaxation": {"source": "a calculated one from the Alexandria database", "space_group": "C2", "cell": {"a": 11.276, "b": 4.146, "c": 7.966, "beta": 123.88}, "sites": [["Ba", "4c", 0.1703, 0, 0.7828], ["Ru", "2a", 0, 0.2334, 0], ["Ru", "4c", 0.1363, 0.4964, 0.4106], ["B", "2b", 0, 0.4991, 0.5], ["B", "4c", 0.0398, 0.7378, 0.1254], ["B", "4c", 0.1451, 0.0144, 0.3184]]}}, "notes_on_the_results": {"notes": ["No lower state came from starting with parallel spins."]}, "run_times": {"relaxation_and_ground_state": ["The learned potential PET-MAD, first guess at the structure, which DFT may not use (10 atoms): 15 s on 4 vCPUs (Intel Xeon).", "r²SCAN single point, 2 runs (10 atoms): 13 s (72 k-points, spin-polarised) and 32 s (240 k-points, light settings) on 4 vCPUs.", "r²SCAN single point, 3 runs (10 atoms): from 7 s (240 k-points, spin-polarised, light settings) to 16 s (672 k-points) on 16 vCPUs (AMD EPYC), summing to 33 s.", "r²SCAN relaxation (10 atoms, 240 k-points, 6 steps): 14 s on 16 vCPUs (AMD EPYC).", "r²SCAN single point with band energies (10 atoms, 300 k-points, bands at 418 k-points): 19 s on 16 vCPUs (AMD EPYC).", "Together these used 22 vCPU-minutes."]}}